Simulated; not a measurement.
{"formula": "BaAlNbO5", "space_group": "C2/c", "property": "point defect", "of": {"defect": "Nb vacancy"}, "method": {"name": "DD-RSH-CAM supercell at one k-point, with the atoms held where r²SCAN left them after a search in PBEsol, and corrected for its size", "program": "VASP 6.6.1, with our DFT code for the band gap and the permittivities, and pydefect 0.10.1 for the correction"}, "notes": ["Charges from +3 to −5 were calculated, in a supercell of 80 atoms whose images lie 10.6 Å apart. There, at one mean-value k-point, away from Γ, VASP relaxed 78 defect structures with PBEsol, and then, with r²SCAN, the best at each charge that the defect held. A relaxation stops, often at its first step in the second functional, once it is predicted to gain under 4 meV more in the first or 8 meV in the second, and that gain is counted. One that runs out of steps may have up to 50 meV left. The size correction (after Kumagai and Oba) uses a static permittivity of 13 to 146 by axis.", "Only the nearest neighbours are listed, so longer bonds may be left out.", "The remaining notes are on the crystal's structure and ground state.", "In a wide-gap oxide of Ti, V, Nb, Ta, Mo or W, the gap in r²SCAN is typically 0 to 15% below the measured edge of absorption, by our tests."], "caution": "Some of these results are doubtful; see the notes after them.", "structure": {"cell": {"a": 7.042, "b": 9.358, "c": 7.524, "beta": 114.39}, "sites": [["Ba", "4e", 0, 0.3321, 0.25], ["Al", "4e", 0, 0.6898, 0.25], ["Nb", "4a", 0, 0, 0], ["O", "4e", 0, 0.0556, 0.25], ["O", "8f", 0.0856, 0.1989, 0.605], ["O", "8f", 0.204, 0.4281, 0.8987]], "relaxed_in": "r²SCAN", "starting_structure": "a guess, made by putting other elements into a known structure and scaling its cell"}, "values": {"host_band_gap_eV": 5.88, "stable_charges": [3, -1, -3, -5], "further_charges_may_be_stable": true, "transition_levels": [{"charges": "+3/-1", "above_valence_band_eV": 2.76, "below_conduction_band_eV": 3.12}, {"charges": "-1/-3", "above_valence_band_eV": 2.99, "below_conduction_band_eV": 2.89}, {"charges": "-3/-5", "above_valence_band_eV": 4.15, "below_conduction_band_eV": 1.73}]}, "ground_state": {"method": "r²SCAN", "program": "our DFT code", "energy_above_hull_meV_per_atom": 56, "magnetic_order": "none"}, "notes_on_the_results": {"notes": ["VASP then ran DD-RSH-CAM on ten of the defect's structures and on the perfect cell, with the atoms held. Those are the states that were stable in r²SCAN or might become so, and the hybrid hasn't tested any other charge. The valence-band top is the perfect cell's highest level, moved by r²SCAN's step from its k-point to the true top, and the gap of 5.9 eV is DD-RSH-CAM's by our DFT code. DD-RSH-CAM's share of exact exchange falls from 100% at short range to 24% at long range, which is the inverse of the crystal's electronic permittivity, and is half way between at 0.4 Å. Where a band edge is made of d levels whose shell isn't full, DD-RSH-CAM's gap can be far too wide: by 1 to 3 eV in the monoxides from MnO to NiO (Liu et al., 2020, J. Phys.: Condens. Matter 32, 015502). In our tests it is 0.7 eV too wide in TiO₂, whose shell is empty, and in LiCoO₂, whose cobalt has no moment, it is 6.5 eV where HSE06 gives 4.2.", "As the Fermi level rises through the gap, the defect's charge goes from +3 to −1, then −3, then −5. (+3/−1) lies 2.76 eV above the valence-band top and 3.12 eV below the conduction-band bottom. It takes more than one electron at once (negative U), and there the charge +2 lies 0.70 eV higher, +1 lies 0.41 eV higher and 0 lies 0.51 eV higher. (−1/−3) lies 2.99 eV above the valence-band top and 2.89 eV below the conduction-band bottom. It takes more than one electron at once (negative U), and there the charge −2 lies 0.12 eV higher. (−3/−5) lies 4.15 eV above the valence-band top and 1.73 eV below the conduction-band bottom. It takes more than one electron at once (negative U), and there the charge −4 lies 0.40 eV higher.", "Counting from the valence-band top, the study from r²SCAN's energies, in HSE06's gap of 4.5 eV, has (+3/−1) at 1.66 eV; (−1/−2) at 1.88 eV; (−2/−3) at 1.93 eV; (−3/−5) at 2.99 eV. That puts (+3/−1) 2.82 eV, (−1/−2) 2.60 eV, (−2/−3) 2.55 eV and (−3/−5) 1.49 eV below HSE06's conduction-band bottom.", "At a charge of −5, its 6 nearest O (at first 1.95 to 2.02 Å away) move by up to 0.7 Å outwards. At a charge of −3, one O atom nearby moves 2.6 Å, into the empty site, and then has 1 O at 1.48 Å, while one other O atom moves 2.3 Å towards the site. At a charge of −1, one O atom nearby moves 2.8 Å, into the empty site, and then has 1 O at 1.41 Å, while 2 other O atoms move 1.6 to 2.4 Å towards the site, and 3 atoms have between them formed 2 O–O bonds of 1.41 to 1.52 Å. At a charge of +3, one O atom nearby moves 3.2 Å, into the empty site, and then has 2 O at 1.40 to 1.45 Å, while one other O atom moves 1.8 Å, and 6 atoms have between them formed 4 O–O bonds of 1.40 to 1.50 Å.", "At a charge of −2, DD-RSH-CAM leaves a force of 2.9 eV/Å, net of any in the perfect cell, on an atom of a localised state that misses being stable by 0.12 eV, so that state might gain up to some tenths of an eV by relaxing.", "At a charge of +1 and −1 at least one starting structure didn't settle, or rearranged the whole cell, and is left out. At a charge of −3 or above, the vacancy's holes can bond the anions around it in many ways. So further starting structures brought those anions together, or moved one towards the empty site. The most promising new structures, if any, were also relaxed in r²SCAN, and count where it finds them clearly lower. A still lower one isn't ruled out. At a charge of −5 the correction for the cell's size is 2.7 eV. It takes the charge as a point, and hasn't been tested here at so high a charge, so what rests on that state is less sure than usual.", "The study in r²SCAN has these doubts, which the hybrid hasn't tested. With the Fermi level at the conduction-band bottom, Al on Nb's site and a distant vacancy of Al together cost 3.5 eV less, so there this vacancy may turn into such a pair."], "on_the_method": {"known_error": "This sort of defect wasn't checked systematically, but donors' levels deeper than 0.1 eV were 0.4 eV from measured ones on average, and anion vacancies' 0.2 eV."}}, "run_times": {"this_property": ["Our DFT code, r²SCAN DFPT permittivity and Born charges with their ground state (16 atoms, 45 k-points, further k-points of its own for the field's response): 21 s on 16 vCPUs (Intel Xeon).", "Our DFT code, RPA@r²SCAN dielectric matrix at one q-point with its ground state (16 atoms, 3 k-points, 942 empty bands, 150 eV screening cutoff): 17 s on 16 vCPUs (Intel Xeon).", "Our DFT code, DD-RSH-CAM single point (16 atoms, 24 k-points): 48 s on 16 vCPUs (Intel Xeon).", "Our DFT code, DD-RSH-CAM's screened stand-in single point with band energies (16 atoms, 24 k-points, bands at 5 k-points): 70 s on 16 vCPUs (Intel Xeon).", "Our DFT code, r²SCAN single point (16 atoms, 45 k-points): 12 s on 4 vCPUs (Intel Xeon).", "Our DFT code, HSE06 single point with band energies (16 atoms, 24 k-points, bands at 5 k-points): 64 s on 16 vCPUs (Intel Xeon).", "Our DFT code, r²SCAN single point with band energies (16 atoms, 84 k-points, bands at 4 k-points): 24 s on 4 vCPUs (Intel Xeon).", "Our DFT code, r²SCAN DFPT Γ-point phonons, permittivity and Born charges with their ground state (16 atoms, 45 k-points, further k-points of its own for the field's response): 67 s on 16 vCPUs (Intel Xeon).", "Our DFT code, r²SCAN DFPT Γ-point phonons with their ground state (16 atoms, 160 k-points): 63 s on 16 vCPUs (Intel Xeon).", "pydefect, finite-size charge corrections, 108 runs: 2 to 9 s each on 4 vCPUs, summing to 5.0 min.", "Its runs, timed or not, include those on the perfect crystal, and the semilocal search for the defect's structures."]}}